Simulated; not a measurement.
{"formula": "Ag2HgSnTeSe3", "space_group": "Cm", "property": "relaxed structure and formation energy", "method": {"name": "r²SCAN+rVV10", "program": "dft", "known_error": "On compounds with a large volume per atom in our tests, it missed measured formation enthalpies by 0.06 eV per atom and volumes by 1.7% on average. Its competing phases and elements may have used one too. Put on one zero, their energies agreed within 0.13 meV per atom in nine of ten, but about one magnetic run in fifty ended in another state."}, "notes": ["A learned potential took the relaxation's first steps, and DFT finished it. No distortion of lower symmetry was looked for, except any that an order of spins or orbitals brings, so the crystal may be unstable against one.", "The values with spin–orbit coupling rest on a further run, with no atom moved. All the others leave it out.", "The hull is built from a list of measured and predicted phases of these elements, in the same method. Most of those were relaxed by a learned potential and then loosely by DFT, which in a few left the potential's cell as it was.", "In our tests the cohesive energies of 22 transition metals missed by 0.4 eV per atom on average, and a compound carries its elements' errors in proportion.", "A label such as Se1 counts that element's sites, in the structure's order.", "Our list of phases has no other structure of this formula, so none was compared.", "r²SCAN+rVV10 puts Cu's and Ag's filled d levels too high, so such a compound's gap is typically 0.6 to 1.1 eV too narrow, and can close."], "caution": "Some of these results are doubtful; see the notes after them.", "values": {"formation_energy_eV_per_atom": -0.227, "energy_above_hull_meV_per_atom": 33, "cohesive_energy_eV_per_atom": 2.87, "band_gap_eV": 0.0, "states_at_fermi_level_per_eV_per_atom": 0.005, "unenhanced_sommerfeld_coefficient_mJ_per_K2_per_mol_of_atoms": 0.012, "density_g_per_cm3": 6.47, "volume_Å3_per_atom": 28.85, "magnetic_order": "none", "formation_energy_with_spin_orbit_eV_per_atom": -0.227, "band_gap_with_spin_orbit_eV": 0.0, "states_at_fermi_level_with_spin_orbit_per_eV_per_atom": 0.003, "dimensions_of_bonding": 3, "is_polar": true, "nearest_neighbours_Å": {"Sn–Se": 2.55, "Ag–Se": 2.6, "Hg–Se": 2.7, "Hg–Te": 2.77}, "neighbours": {"Ag": "3 Se (1 at 2.60, 1 at 2.61 and 1 at 2.65 Å) and 1 Te at 2.78 Å [AgSe₃Te tetrahedron, angles 99 to 121°]", "Hg": "3 Se (2 at 2.70 and 1 at 2.74 Å) and 1 Te at 2.77 Å [HgSe₃Te tetrahedron, angles 104 to 115°]", "Sn": "3 Se (1 at 2.55 and 2 at 2.57 Å) and 1 Te at 2.77 Å [SnSe₃Te tetrahedron, angles 106 to 114°]", "Te": "1 Hg at 2.77 Å, 1 Sn at 2.77 Å and 2 Ag at 2.78 Å", "Se1": "1 Sn at 2.55 Å, 2 Ag at 2.61 Å and 1 Hg at 2.74 Å", "Se2": "1 Sn at 2.57 Å, 2 Ag at 2.60 and 2.65 Å and 1 Hg at 2.70 Å"}, "shortest_distances_of_other_pairs_Å": {"Ag–Ag": 3.87}, "lowest_mixture_of_other_formulas": [{"formula": "Ag2Te", "space_group": "P2_1/c", "share_of_atoms": 0.375, "formation_energy_eV_per_atom": -0.081, "structure_is_from": "the Materials Project"}, {"formula": "SnSe2", "space_group": "P-3m1", "share_of_atoms": 0.375, "formation_energy_eV_per_atom": -0.443, "structure_is_from": "the Materials Project"}, {"formula": "HgSe", "space_group": "P3_221", "share_of_atoms": 0.25, "formation_energy_eV_per_atom": -0.254, "structure_is_from": "the Materials Project"}], "energy_above_that_mixture_meV_per_atom": 33}, "structure": {"cell": {"a": 8.707, "b": 8.533, "c": 7.527, "beta": 124.39}, "sites": [["Ag", "4b", 0, 0.227, 0], ["Hg", "2a", 0.4573, 0, 0.4825], ["Sn", "2a", 0.9608, 0, 0.482], ["Te", "2a", 0.3457, 0, 0.7621], ["Se", "2a", 0.8391, 0, 0.7203], ["Se", "4b", 0.3599, 0.2592, 0.2341]], "relaxed_in": "r²SCAN+rVV10", "before_relaxation": {"source": "a calculated one from the Open Quantum Materials Database", "space_group": "Cm", "cell": {"a": 8.875, "b": 8.789, "c": 7.603, "beta": 125.14}, "sites": [["Ag", "4b", 0, 0.2387, 0], ["Hg", "2a", 0.498, 0, 0.4865], ["Sn", "2a", 0.9807, 0, 0.481], ["Te", "2a", 0.367, 0, 0.7516], ["Se", "2a", 0.8742, 0, 0.7369], ["Se", "4b", 0.3649, 0.2593, 0.2338]]}}, "notes_on_the_results": {"notes": ["The states at the Fermi level are averaged over about 0.1 eV. The mesh of k-points doesn't resolve so few, so they and the Sommerfeld coefficient are only rough.", "Through its 1 Te and 3 Se, Ag shares corners with 4 Ag (Ag–Se/Te–Ag 96 to 114°), 4 Hg and 4 Sn. Through its 1 Te and 3 Se, Hg shares corners with 8 Ag and 4 Sn. Through its 1 Te and 3 Se, Sn shares corners with 8 Ag and 4 Hg.", "The formation energy is relative to fcc Ag, solid Hg, grey Sn, trigonal Te and trigonal Se.", "The HgSe in the mixture lies 24 meV per atom below its usual form, which is in space group F-43m (COD 9000047).", "No lower state came from starting with parallel spins.", "Any gap is under 0.05 eV, as the valence and conduction bands touch or nearly do.", "With spin–orbit coupling any gap is at most 0.03 eV."]}, "run_times": {"relaxation_and_ground_state": ["The learned potential PET-MAD, first guess at the structure, which DFT may not use (8 atoms): 13 s on 4 vCPUs (Intel Xeon).", "r²SCAN+rVV10 single point, 2 runs (8 atoms): 17 s (128 k-points, light settings) and 18 s (36 k-points, spin-polarised) on 4 vCPUs (AMD EPYC).", "r²SCAN+rVV10 single point, 3 runs (8 atoms): from 9 s (128 k-points, spin-polarised, light settings) to 15 s (384 k-points) on 16 vCPUs (AMD EPYC), summing to 34 s.", "r²SCAN+rVV10 relaxation, 2 runs (8 atoms): 17 s (180 k-points, 4 steps) and 18 s (75 k-points, 8 steps) on 16 vCPUs (AMD EPYC).", "r²SCAN+rVV10 single point with band energies, 3 runs (8 atoms, 200 k-points): from 12 s (bands at 16 k-points) to 24 s (bands at 304 k-points) on 16 vCPUs (AMD EPYC), summing to 50 s.", "r²SCAN+rVV10 single point with density of states (8 atoms, 75 k-points, 600-point k-mesh for the density of states): 22 s on 16 vCPUs (AMD EPYC).", "r²SCAN+rVV10+SOC single point with density of states (8 atoms, 75 k-points, 600-point k-mesh for the density of states): 2.3 min on 16 vCPUs (AMD EPYC).", "r²SCAN+rVV10+SOC single point with band energies (8 atoms, 75 k-points, bands at 12 k-points): 15 s on 16 vCPUs (AMD EPYC).", "Together these used 82 vCPU-minutes."]}}